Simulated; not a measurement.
{"fragment": "O2", "formula": "O2", "face": "η₂-CuAl(001)", "about": "Part of a network of reactions for the thermal atomic layer deposition of CuAl on itself. The slab was cut from the crystal at rev-vdW-DF2's lattice (a = 12.064, b = 4.085, c = 6.914 Å), and is 11.3 Å thick, with its lowest 70% of atoms held and Al and Cu outermost. That cell is monoclinic, with β = 124.9°. In rev-vdW-DF2 it had the lowest surface energy of 43 endings of 6 low-index faces that aren't polar, each in its smallest cell, at chemical potentials midway between those of the film's equilibria with its two neighbouring solids. In rev-vdW-DF2's tests of this slab with Cl, CO and an adatom, a finer k-mesh than the energies' moved an energy of adsorption by up to 0.02 eV (1.6%), a wider cell (where the site was the same) by 0.01 eV (1.1%), and more held layers by 0.05 eV (3.6%), where the percentages are of those energies' mean size. The film is taken to be this form of the crystal, though it may grow in another, or be amorphous.", "method": "Plane-wave PAW DFT. rev-vdW-DF2 made the structures and vibrations, from starts that learned potentials proposed, and r²SCAN+rVV10, optB88-vdW and RPBE are single points on those structures. optB88-vdW is close kin to rev-vdW-DF2, so their agreement shows little, and RPBE has no dispersion, so it binds large fragments too weakly. A star marks what is adsorbed. Each fragment is alone in its cell on a clean face, where a film that grows is crowded and rough. Energies are electronic, with no zero-point energy unless they say so. The slab is Al60Cu55, with its lowest 80 atoms held, in a cell of 1.23 nm² by 25 Å, with a dipole correction. Its k-mesh is 2×2 shifted for structures and 3×3 shifted for energies, which are extrapolated from a Gaussian smearing of 0.2 eV. Each energy had a search for lower electronic states. rev-vdW-DF2's also tested for a magnet, and the other methods have spin only where it found one. Free molecules and solids were relaxed in rev-vdW-DF2 too, in cells and meshes of their own, and each method has one cutoff for them and the slab. Atoms count as bonded within 1.22 times the sum of their covalent radii plus 0.1 Å, and hollows of different stacking aren't told apart. Wavenumbers are with the slab held still, so by the reduced mass the stretch of a bond to one of its atoms is too low, by up to about half where that atom is much the lighter.", "search": "The learned potential PET-MAD relaxed 40 starts, which were made by bringing the free molecule down onto the face, and as that could put its centre on the slab, 24 more that were docked. It then tried 16 changes to the lowest. Another learned potential relaxed 48 more starts. DFT relaxed 2 of the proposed structures.", "known_errors": ["Against 9 binding energies of H, O and small molecules on Ru, Rh and Ir, derived from measurements, the mean absolute error was 0.33 eV (29% of the mean size) in rev-vdW-DF2, 0.49 (43%) in r²SCAN+rVV10, 0.33 (29%) in optB88-vdW and 0.29 (25%) in RPBE. In rev-vdW-DF2, all of them were too strong. RPBE's error is mostly that of NH₃ and two alkanes, which it binds too weakly or not at all. In rev-vdW-DF2, 7 differences between them of over 0.2 eV (0.61 on average) were 25% off, and 100% had the right sign. So rev-vdW-DF2 missed our pass mark (0.2 eV and 25%, with differences under 50% off and 85% right in sign). Trends between faces are barely tested. No measured case had a halogen, a precursor or a large ligand, or was on Mo or a compound.", "A random 75 early fragments were searched again, about three times as hard and from another seed. In rev-vdW-DF2 that found a state over 0.1 eV lower (3% of a mean formation energy) in 6 of them, by at most 0.8 eV. The larger ones among them had had about 50 to 65 starts on PET-MAD, where later ones have 112."], "first_starts_that_became_something_else_on_PET-MAD": {"2 O*": 29}, "adsorption_energy_eV": {"reaction": "O2(g) → O2*", "unpaired_electrons_in_the_gas": 2, "rev-vdW-DF2": -3.46, "r²SCAN+rVV10": -3.3, "optB88-vdW": -3.67, "RPBE": -2.81, "range": "0.86 eV, 26% of their mean size (0.37 eV without RPBE)", "signs": "agree"}, "formation_energy_eV": {"reaction": "2 H2O(g) → O2* + 2 H2(g)", "rev-vdW-DF2": 1.39, "r²SCAN+rVV10": 1.67, "optB88-vdW": 1.1, "RPBE": 1.91, "range": "0.81 eV, 53% of their mean size (0.57 eV without RPBE)", "signs": "agree"}, "desorption": {"about": "Whole, by detailed balance with an ideal gas, assuming that every collision sticks with no barrier, on 15 sites a nm². It may react sooner. The adsorbate's atoms vibrate harmonically on a rigid slab, with imaginary modes and those under 50 cm⁻¹ raised to that, which understates the entropy of what is loosely bound.", "°C": [200, 300, 400], "rev-vdW-DF2_zero_point_change_on_adsorbing_eV": 0.04, "free_energy_of_adsorption_at_10_Pa_eV": {"rev-vdW-DF2": [-2.27, -2.03, -1.79], "r²SCAN+rVV10": [-2.11, -1.87, -1.63], "optB88-vdW": [-2.48, -2.24, -2.0], "RPBE": [-1.62, -1.38, -1.14]}, "log10_rate_constant_per_s": {"rev-vdW-DF2": [-20.1, -13.8, -9.3], "r²SCAN+rVV10": [-18.3, -12.3, -8.1], "optB88-vdW": [-22.3, -15.6, -10.9], "RPBE": [-13.1, -8.0, -4.5], "range": [9.2, 7.6, 6.4], "range_without_RPBE": [4.0, 3.3, 2.8]}}, "in_rev-vdW-DF2": {"bonded": "O to 1 Al (×2)", "bonds_to_the_slab_Å": {"O1–Al(s)": [1.8], "O2–Al(s)": [1.8]}, "own_bonds_Å": {"O1–O2": 1.48}, "bader_charge_e": -1.62, "bader_charges_e": {"O1": -0.81, "O2": -0.81}, "work_function_eV": {"clean": 4.09, "with_it": 4.73}, "largest_move_of_a_slab_atom_Å": 0.5, "wavenumbers_cm-1": "81 147 216 463 503 804", "structure_Å": "O1 0.00 0.00 1.64; O2 0.81 -1.24 1.68; Al(s) 0.35 1.02 0.20; Al(s) 0.55 -2.31 0.27"}, "doubts": ["Some of these results are doubtful; see the notes after them."], "notes_on_the_results": {"doubts": ["In DFT 1 of its 2 starts didn't stay whole, and the lowest of those became 2 O*, so this minimum may be a high and short-lived one, whose energy is no guide to how strongly the face binds it."]}, "run_times": ["a search for a fragment's poses with the learned potential PET-MAD (117 atoms): 514 s on 16 vCPUs (Intel Xeon).", "relaxations with a learned potential, and not DFT (117 atoms): 9 s on one shared H100.", "rev-vdW-DF2 relaxation of a slab, 3 runs (115 to 117 atoms): 109 to 230 s each on 16 vCPUs (AMD EPYC, Intel Xeon).", "rev-vdW-DF2 single point on a slab, with a search for lower electronic states, 3 runs (115 to 117 atoms): 31 to 521 s each on 16 vCPUs (AMD EPYC, Intel Xeon).", "r²SCAN+rVV10 single point on a slab, with a search for lower electronic states, 2 runs (115 to 117 atoms): 564 to 613 s each on 16 vCPUs (AMD EPYC, Intel Xeon).", "optB88-vdW single point on a slab, with a search for lower electronic states, 2 runs (115 to 117 atoms): 45 to 63 s each on 16 vCPUs (AMD EPYC).", "RPBE single point on a slab, with a search for lower electronic states, 2 runs (115 to 117 atoms): 41 to 65 s each on 16 vCPUs (AMD EPYC).", "rev-vdW-DF2 force constants of an adsorbate by finite differences in the DFT code (117 atoms): 348 s on 16 vCPUs (Intel Xeon)."]}